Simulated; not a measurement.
{"step": "CN* → C* + N*", "face": "Ru(10-15)", "about": "Part of a network of reactions for the thermal atomic layer deposition of Ru on itself. The slab was cut from the crystal at rev-vdW-DF2's lattice (a = 2.711, c = 4.276 Å), and is 7.2 Å thick, with its lowest 50% of atoms held. It has narrow (0001) terraces, between steps of both close-packed sorts. In rev-vdW-DF2's tests of this slab with Cl, CO and an adatom, a finer k-mesh than the energies' moved an energy of adsorption by up to 0.01 eV (0.6%), a wider cell (where the site was the same) by 0.01 eV (0.6%), and more held layers by 0.13 eV (7.0%), where the percentages are of those energies' mean size.", "method": "Plane-wave PAW DFT in our DFT code. rev-vdW-DF2 made the structures and vibrations, from starts that learned potentials proposed, and r²SCAN+rVV10, optB88-vdW and RPBE are single points on those structures. optB88-vdW is close kin to rev-vdW-DF2, so their agreement shows little, and RPBE has no dispersion, so it binds large fragments too weakly. A star marks what is adsorbed. Each fragment is alone in its cell on a clean face, where a film that grows is crowded and rough. Energies are electronic, with no zero-point energy unless they say so. The slab is Ru80, with its lowest 40 atoms held, in a cell of 1.35 nm² by 22.5 Å, with a dipole correction. Its k-mesh is 2×2 shifted for structures and 3×3 for energies, which are extrapolated from a Gaussian smearing of 0.2 eV. Each energy had a search for lower electronic states. rev-vdW-DF2's also tested for a magnet, and the other methods have spin only where it found one. Wavenumbers are with the slab held still, so by the reduced mass the stretch of a bond to one of its atoms is too low, by up to about half where that atom is much the lighter. Reactants and products are each at their lowest found, and apart, from runs that aren't among those timed here. Atoms count as bonded within 1.22 times the sum of their covalent radii plus 0.1 Å, and hollows of different stacking aren't told apart.", "search": "The learned potential PET-MAD began 18 scans and 40 guesses with the bonds half made, and refined the lowest, which it also tried at 24 other places. Another learned potential climbed from 32 copies of the lowest tops. DFT tried 1 of the lowest paths, and a lower one may exist. Moves between sites and conformers are taken to be faster than the step. One calculator jumped between all these structures, which is the likely cause of any warning on its trajectory's energy.", "known_errors": ["Against 15 barriers of small molecules on Ru, Rh, Ir and NiAl, derived from measurements (three are those of functionals that match molecular beams, one of them RPBE), the mean absolute error was 0.41 eV (46% of the mean size) in rev-vdW-DF2, 0.50 (55%) in r²SCAN+rVV10, 0.35 (39%) in optB88-vdW and 0.16 (18%) in RPBE. On average rev-vdW-DF2 put the 7 from the gas 0.56 eV (77%) too low, the 5 splittings on the surface 0.29 eV (31%) too low and the 3 recombinations 0.28 eV (22%) too high. In rev-vdW-DF2, 29 differences between them of over 0.2 eV (0.87 on average) were 58% off, and 86% had the right sign. So rev-vdW-DF2 missed our pass mark (0.2 eV and 25%, with differences under 50% off and 85% right in sign). RPBE met it. Trends between faces are barely tested. No measured case had a halogen, a precursor or a large ligand, or was on Mo or a silicide.", "A random 162 steps were searched again on PET-MAD alone, about three times as hard and from another seed. In rev-vdW-DF2 its top was over 0.1 eV lower (about 14% of a typical barrier) in 24, and that much higher in 11. Only 10 of the lower ones were converged saddles that lead to the products, and those were at most 0.5 eV lower.", "As a test of the program alone, VASP made r²SCAN+rVV10 single points on the same structures for 1099 steps of smaller fragments without spin. Its barriers differed from our DFT code's by a mean 0.004 eV (0.6% of their mean size), and by at most 0.03."], "outcome": "The top is a saddle that was converged on DFT's forces, with a negative curvature along its mode. DFT relaxations from its two sides gave the structures before and after it. Those could stop at 0.05 eV/Å, so either may be a shelf and no true minimum.", "top_above_the_reactants_eV": {"rev-vdW-DF2": 1.41, "r²SCAN+rVV10": 1.46, "optB88-vdW": 1.41, "RPBE": 1.39, "range": "0.07 eV, 5% of their mean size (0.05 eV without RPBE)"}, "reaction_energy_eV": {"rev-vdW-DF2": -0.02, "r²SCAN+rVV10": -0.12, "optB88-vdW": 0.02, "RPBE": -0.02, "range": "0.14 eV, of values near zero (0.14 eV without RPBE)", "signs": "too near zero to tell"}, "rates": {"about": "By transition-state theory, at kT/h over the highest in free energy of the top and the two sides, with no tunnelling, diffusion or count of equivalent paths. Where two fragments meet, a constant is per site, and is to be multiplied by both coverages. The adsorbate's atoms vibrate harmonically on a rigid slab, with imaginary modes and those under 50 cm⁻¹ raised to that, which understates the entropy of what is loosely bound.", "°C": [200, 300, 400], "forward": {"rev-vdW-DF2_zero_point_change_to_the_top_eV": -0.04, "rev-vdW-DF2_prefactor_over_the_top_at_300_°C_per_s": "5.5e+12", "log10_rate_constant_per_s": {"rev-vdW-DF2": [-1.9, 0.7, 2.5], "r²SCAN+rVV10": [-2.4, 0.3, 2.2], "optB88-vdW": [-1.8, 0.7, 2.5], "RPBE": [-1.7, 0.9, 2.7], "range": [0.7, 0.6, 0.5], "range_without_RPBE": [0.6, 0.4, 0.3]}}, "backward": {"rev-vdW-DF2_zero_point_change_to_the_top_eV": -0.03, "rev-vdW-DF2_prefactor_over_the_top_at_300_°C_per_s": "7.5e+12", "log10_rate_constant_per_s": {"rev-vdW-DF2": [-2.2, 0.5, 2.4], "r²SCAN+rVV10": [-3.7, -0.8, 1.3], "optB88-vdW": [-1.6, 1.0, 2.8], "RPBE": [-1.9, 0.7, 2.5], "range": [2.1, 1.8, 1.5], "range_without_RPBE": [2.1, 1.8, 1.5]}}}, "in_rev-vdW-DF2": {"apart": {"CN*": "C to 3 Ru; N to 2 Ru", "C*": "C to 5 Ru", "N*": "N to 3 Ru"}, "along_the_path": {"before": {"eV_against_the_top_on_the_structures_mesh": -1.4, "parting_C1–N2_Å": 1.31, "bonded": "C to 3 Ru; N to 2 Ru"}, "top": {"eV_against_the_top_on_the_structures_mesh": 0.0, "parting_C1–N2_Å": 2.04, "bonded": "C to 3 Ru; N to 2 Ru"}, "after": {"eV_against_the_top_on_the_structures_mesh": -1.15, "parting_C1–N2_Å": 3.69, "bonded": "C to 3 Ru; N to 3 Ru"}}, "at_the_top": {"bonds_to_the_slab_Å": {"C1–Ru(s)": [1.95, 1.97, 1.97], "N2–Ru(s)": [1.87, 1.87]}, "bader_charge_e": -1.22, "bader_charges_e": {"C1": -0.49, "N2": -0.73}, "work_function_eV": {"clean": 4.87, "with_it": 5.03}, "d_band_centre_of_the_bonded_atoms_when_clean_eV": -1.45, "largest_move_of_a_slab_atom_Å": 0.12, "wavenumbers_cm-1": "415i 394 447 482 506 566", "structure_Å": "C1 0.00 0.00 -0.20; N2 1.75 0.19 0.83; Ru(s) 0.54 -1.38 -1.49; Ru(s) 0.24 1.46 -1.49; Ru(s) -1.89 -0.20 -0.66; Ru(s) 2.76 -1.11 -0.05; Ru(s) 2.46 1.68 -0.05"}}, "run_times": ["a search for a fragment's poses with the learned potential PET-MAD (82 atoms): 142 s on 16 vCPUs (AMD EPYC).", "a search for a step's saddles with the learned potential PET-MAD (82 atoms): 449 s on 16 vCPUs (Intel Xeon).", "rev-vdW-DF2 search for a saddle and its ends in our DFT code, with the learned potential PET-MAD choosing the steps (82 atoms): 852 s on 16 vCPUs (Intel Xeon).", "rev-vdW-DF2 relaxation of a slab in our DFT code (80 atoms): 45 s on 16 vCPUs (AMD EPYC).", "rev-vdW-DF2 single point on a slab in our DFT code, with a search for lower electronic states, 3 runs (80 to 82 atoms): 29 to 596 s each on 16 vCPUs (AMD EPYC).", "r²SCAN+rVV10 single point on a slab in our DFT code, with a search for lower electronic states, 2 runs (80 to 82 atoms): 156 to 640 s each on 16 vCPUs (AMD EPYC, Intel Xeon).", "optB88-vdW single point on a slab in our DFT code, with a search for lower electronic states, 2 runs (80 to 82 atoms): 54 to 55 s each on 16 vCPUs (AMD EPYC).", "RPBE single point on a slab in our DFT code, with a search for lower electronic states, 2 runs (80 to 82 atoms): 37 to 46 s each on 16 vCPUs (AMD EPYC).", "searches for saddles and their ends with a learned potential, and not DFT (82 atoms): 15 s on one shared H100.", "rev-vdW-DF2 force constants of an adsorbate by finite differences in our DFT code (82 atoms): 314 s on 16 vCPUs (Intel Xeon)."]}